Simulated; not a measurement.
{"formula": "Sr3Ti2O7", "space_group": "I4/mmm", "property": "point defect", "of": {"defect": "Ti vacancy"}, "method": {"name": "r²SCAN supercell at one k-point, searched from several starting structures in PBEsol, corrected for its size, and set against HSE06's band edges, with the energies of the states that are stable or nearly so from a larger supercell of 240 atoms", "program": "VASP 6.6.1, with our DFT code for the band edges and the permittivity, and pydefect 0.10.1 for the correction", "known_error": "This sort of defect wasn't checked systematically, but donors' levels deeper than 0.1 eV were 0.4 eV from measured ones on average, and anion vacancies' 0.6 eV; formation energies were 0.5 eV off for Schottky and Frenkel pairs, nearly all in halides, and a like calculation of neutral oxygen vacancies was 0.8 eV off; those tests had no larger supercell."}, "notes": ["Charges from +2 to −4 were calculated, in a supercell of 108 atoms whose images lie 11.7 Å apart. There, at one mean-value k-point, away from Γ, VASP relaxed 54 defect structures with PBEsol, and then, with r²SCAN, the best at each charge that the defect held. A relaxation stops, often at its first step in the second functional, once it is predicted to gain under 4 meV more in the first or 8 meV in the second, and that gain is counted. One that runs out of steps may have up to 50 meV left. The size correction (after Kumagai and Oba) uses a static permittivity of 28 to 183 by axis.", "The remaining notes are on the crystal's structure and ground state.", "The gap in r²SCAN is typically 20 to 30% too narrow, by our tests."], "caution": "Some of these results are doubtful; see the notes after them.", "structure": {"cell": {"a": 3.902, "c": 20.343}, "sites": [["Sr", "2a", 0, 0, 0], ["Sr", "4e", 0, 0, 0.1843], ["Ti", "4e", 0, 0, 0.4024], ["O", "2b", 0, 0, 0.5], ["O", "4e", 0, 0, 0.3064], ["O", "8g", 0, 0.5, 0.0961]], "relaxed_in": "r²SCAN", "starting_structure": "a measured one from the Crystallography Open Database"}, "values": {"host_band_gap_eV": 3.44, "stable_charges": null, "transition_levels": [{"charges": "+2/+1", "above_valence_band_eV": null, "below_conduction_band_eV": null}, {"charges": "+1/0", "above_valence_band_eV": null, "below_conduction_band_eV": null}, {"charges": "0/-4", "above_valence_band_eV": 1.25, "below_conduction_band_eV": 2.19}], "formation_energy_with_fermi_level_at_valence_band_top_eV": {"+2": 3.71, "+1": null, "0": 5.33, "-1": 6.59, "-2": 7.84, "-3": 9.11, "-4": 10.32}, "formation_energy_with_fermi_level_in_mid_gap_eV": 3.44, "growth_for_these_energies": {"favours_the_defect": "most", "chemical_potentials_from_elements_at_0_K_eV": {"Ti": -9.01}, "in_equilibrium_with": ["O₂ gas at 1000 K and 1 bar", "solid Sr₂TiO₄ from the Materials Project"]}, "opposite_growth": {"chemical_potentials_from_elements_at_0_K_eV": {"Ti": -0.22}, "in_equilibrium_with": ["solid Sr₂TiO₄ from the Materials Project", "solid Ti₂O from the Materials Project"], "adds_to_formation_energy_eV": 8.79}, "unpaired_electrons": {"+2": 0, "+1": 1, "0": 0, "-4": 0}}, "ground_state": {"method": "r²SCAN", "program": "our DFT code", "energy_above_hull_meV_per_atom": 0, "magnetic_order": "none"}, "notes_on_the_results": {"notes": ["Aligned by the mean electrostatic potential, HSE06's valence-band top lies 0.71 eV below r²SCAN's, and its conduction-band bottom 0.41 eV above r²SCAN's, whose gap is 2.33 eV with the supercell's settings. Unless it is said below, a deep level stays put while those edges move, so its depth changes by that edge's shift.", "With r²SCAN, VASP also relaxed the states that are stable or nearly so in a larger supercell, of 240 atoms whose images lie 15.3 Å apart, and corrected them likewise. That changed their energies by +0.23 eV at +2, +0.13 eV at 0, +0.01 eV at −1, +0.01 eV at −2, −0.01 eV at −3 and 0.00 eV at −4. The results include those changes, while the structures, the relaxation that follows a capture and the energy of any state that wasn't run there are the first cell's. Counting from the valence-band top, the first cell alone gave (+2/+1) at 0.81 eV; (+1/0) at 0.91 eV; (0/−4) at 1.28 eV. Not all of that is settled.", "Not every state passed its checks in the larger supercell: at a charge of +1, not every run there finished and came to rest. So that cell gives no settled energy at a charge of +1. Any figure for that charge is only rough, and takes its change from the nearest states that passed, as +0.18 eV at +1. That leaves the list of stable charges and the levels (+2/+1) and (+1/0) unsettled.", "The level (0/−4) takes more than one electron at once, but there the charge −1 lies 0.02 eV higher, −2 lies 0.02 eV higher and −3 lies 0.04 eV higher, so near that a negative U isn't shown.", "At a charge of −4, its 6 nearest O (at first 1.95 to 1.98 Å away) move by 0.1 to 0.3 Å outwards. At a charge of 0, one O atom nearby moves 1.6 Å towards the site, and then has 2 O at 1.47 Å. At a charge of +1, with one unpaired electron and 63% of the atoms' spin on two O, one O atom nearby moves 1.6 Å, and then has 2 O at 1.35 to 1.41 Å. At a charge of +2, one O atom nearby moves 2.3 Å, into the empty site, and then has 3 O at 1.43 to 1.59 Å.", "At a charge of −2 it or the atoms near it can rearrange, but the best such structure that was found seems to miss being stable by 0.02 eV (which isn't settled) where it comes nearest: one O atom nearby moves 2.7 Å, and then has 1 O at 1.46 Å.", "At a charge of 0 the defect can capture an electron from the conduction-band bottom, which frees 2.17 eV. Its luminescence isn't settled, since with the atoms held the charge of −1 didn't stay on the defect, so these numbers are only for information. The atoms then move, by 8.5 amu^½ Å in mass-weighted distance, and give 2.22 eV to phonons, which is more than that, so it gives off no light. Of that relaxation, 0.16 eV is the correction for the cell's size, mostly for the ions' polarisation beyond it. The motion and its forces are only those within the cell. By the forces that set off that motion, the phonons' mean energy is 11 meV, and so the Huang–Rhys factor is 194. The two states' parabolas cross 0.00 eV up, which is the classical barrier to capture without light. Any error in HSE06's gap passes into these energies. This capture is at the level (0/−1), 1.26 eV above the valence-band top and 2.17 eV below the conduction-band bottom. That isn't among the levels above, since the state at a charge of −1 seems to miss being stable by 0.02 eV (which isn't settled) where it comes nearest. In that state, with one unpaired electron and 75% of the atoms' spin on two O, one O atom nearby moves 2.5 Å, and then has 1 O at 1.34 Å.", "At a charge of +1 and 0 at least one starting structure didn't settle, or rearranged the whole cell, and is left out. At a charge of −2 or above, the vacancy's holes can bond the anions around it in many ways. So further starting structures brought those anions together, or moved one towards the empty site. The most promising new structures, if any, were also relaxed in r²SCAN, and count where it finds them clearly lower. A still lower one isn't ruled out.", "This method gives each carrier all of its band edge's move from r²SCAN to HSE06, or none of it, though a carrier may really take a part. Carriers that several atoms near the defect share, or that spread widely only in the larger supercell, are given none, which may leave the calculated state too low at a charge of +1, −1 and −3. That leaves the same results unsettled.", "These numbers aren't settled, and are only for information. The charges that came out stable are +2, +1, 0 and −4. With the Fermi level at the valence-band top, the formation energy came out at 4.47 eV at a charge of +1. Counted from the valence-band top, the runs put the level (+2/+1) at 0.75 eV and the level (+1/0) at 0.86 eV.", "O₂ is taken as no richer than at 1000 K and 1 bar, and all else is at 0 K. With the Fermi level less than 0.86 eV below the conduction-band bottom its energy is below zero, so it would form until it had pushed the Fermi level back.", "At a charge of +2 it has in effect become O on Ti's site beside a vacancy of O. No barrier to that change was calculated, so a plain vacancy may persist, with other levels. Only the nearest neighbours are listed, so longer bonds may be left out. In such a compound of Ti, HSE06's gap may be too wide as well as too narrow, and the levels' depths err with it. The edges' error also passes into the formation energies of charged states, and of those with a shallow or localised carrier."]}, "run_times": {"this_property": ["Our DFT code, r²SCAN single point (12 atoms, 64 k-points): 7 s on 4 vCPUs (AMD EPYC).", "Our DFT code, HSE06 single point with band energies (12 atoms, 64 k-points, bands at 4 k-points): 12 min on 16 vCPUs (AMD EPYC).", "Our DFT code, r²SCAN single point with band energies (12 atoms, 144 k-points, bands at 4 k-points): 9 s on 4 vCPUs (AMD EPYC).", "Our DFT code, r²SCAN DFPT Γ-point phonons, permittivity and Born charges with their ground state (12 atoms, 100 k-points, further k-points of its own for the field's response): 16 s on 16 vCPUs (AMD EPYC).", "pydefect, finite-size charge corrections, 51 runs: 2 to 4 s each on 4 vCPUs, summing to 2.6 min.", "Its runs, timed or not, include those on the perfect crystal, and any on an element, but not those behind its hull of competing phases."]}}